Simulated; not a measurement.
{"formula": "Li2MnSiO4", "space_group": "Pmn2_1", "property": "electric field gradients and quadrupole couplings", "method": {"name": "r²SCAN+U (U = 1.7 eV on Mn)", "program": "dft", "known_error": "In our tests on 74 crystals, none a known magnet or with a U, 83 quadrupole couplings lay typically 10% from the measured ones, but small ones can be far off, and in four salts with nearly degenerate d orbitals Fe's Mössbauer splittings were mostly 1.6 to 3 times too large."}, "notes": ["The gradients are for atoms at rest. Vzz is the tensor's principal value of largest size. A coupling is the size of eQVzz/h, for the isotope's tabulated quadrupole moment Q (Stone, IAEA, INDC(NDS)-0833, 2021). A site's number counts its element's sites in the structure's order.", "The gradients are those of the magnetic state, whose order, uneven filling of the orbitals or slight distortion can give a site a gradient or an asymmetry that the structure's symmetry forbids. Where it makes a site's atoms differ, the largest is given. An NQR line leaves out the hyperfine field of that order, which would split it.", "The remaining notes are on the crystal's structure and ground state.", "In our tests on oxides of divalent Mn or Ni, the gap in r²SCAN with a U was mostly too narrow, by up to 1.8 eV.", "r²SCAN+U can choose the wrong magnetic order, or give one to a crystal that really has none."], "caution": "Some of these results are doubtful; see the notes after them.", "values": {"sites": {"Li": {"Vzz_1e21_V_per_m2": -0.032, "asymmetry": 0.5, "isotope": "7Li", "quadrupole_coupling_size_MHz": 0.031, "highest_NQR_line_MHz": 0.016}, "Mn": {"Vzz_1e21_V_per_m2": -3.42, "asymmetry": 0.51, "Vzz_axis": "along a", "isotope": "55Mn", "quadrupole_coupling_size_MHz": 27.3, "highest_NQR_line_MHz": 7.83}, "Si": {"Vzz_1e21_V_per_m2": 0.28, "asymmetry": 0.71}, "O1": {"Vzz_1e21_V_per_m2": 4.33, "asymmetry": 0.82, "isotope": "17O", "quadrupole_coupling_size_MHz": 2.68, "highest_NQR_line_MHz": 0.731}, "O2": {"Vzz_1e21_V_per_m2": 4.35, "asymmetry": 0.62, "isotope": "17O", "quadrupole_coupling_size_MHz": 2.69, "highest_NQR_line_MHz": 0.758}, "O3": {"Vzz_1e21_V_per_m2": 4.8, "asymmetry": 0.51, "isotope": "17O", "quadrupole_coupling_size_MHz": 2.97, "highest_NQR_line_MHz": 0.852}}}, "structure": {"cell": {"a": 6.312, "b": 5.343, "c": 4.968}, "sites": [["Li", "4b", 0.2492, 0.1691, 0], ["Mn", "2a", 0, 0.3297, 0.4971], ["Si", "2a", 0, 0.6793, 0.0071], ["O", "2a", 0, 0.3839, 0.913], ["O", "2a", 0, 0.6875, 0.3365], ["O", "4b", 0.2118, 0.8212, 0.8932]], "relaxed_in": "r²SCAN+U (U = 1.7 eV on Mn)", "starting_structure": "a measured one from the Crystallography Open Database"}, "ground_state": {"method": "r²SCAN+U", "program": "dft", "energy_above_hull_meV_per_atom": 0, "magnetic_order": "antiferromagnetic"}, "notes_on_the_results": {"notes": ["By Löwdin's projections, Mn's d orbitals hold 5.24 electrons, and dxy + dx²−y² − (dxz + dyz)/2 − dz² is −0.02, with z along the axis of Vzz. These counts move charge from anions to cations, so they compare only between sites with like neighbours, and to about 0.03 electron. A positive imbalance makes Vzz more positive, but uneven p orbitals, which aren't counted, often outweigh it.", "Where the asymmetry is near 1, Vzz's sign and axis say little."]}, "run_times": {"this_property": ["r²SCAN+U single point with electric field gradients (32 atoms, 5×5×5 k-mesh, spin-polarised): 31 s on 16 vCPUs (AMD EPYC).", "r²SCAN+U single point (32 atoms, 5×5×5 k-mesh, spin-polarised): 37 s on 16 vCPUs (AMD EPYC).", "Together these used 18 vCPU-minutes."]}}